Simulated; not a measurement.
{"formula": "LiCl", "space_group": "Fm-3m", "property": "the elastic constants, and the bulk, shear and Young's moduli", "method": {"name": "small strains, starting from the crystal as relaxed in revPBE", "program": "our DFT code", "run_in": "revPBE", "as_run": ["Our DFT code strained the relaxed crystal, in revPBE."], "in_general": "The cell is strained slightly along each independent direction, its atoms are relaxed, and the elastic constants are read from the stresses, in the ground state's own method and magnetic order. The moduli are Hill's means for a dense polycrystal at 0 K. They say how a perfect crystal gives at first, and nothing of when it yields or breaks. Our DFT code, VASP or ABINIT gives the forces and stresses, and our own scripts fit the constants to them. Outside our DFT code they also relax the atoms, and they correct VASP's stress for its cutoff."}, "notes": ["Our DFT code strained the relaxed crystal, in revPBE."], "structure": {"cell": {"a": 5.246}, "sites": [["Li", "4a", 0, 0, 0], ["Cl", "4b", 0.5, 0.5, 0.5]], "relaxed_in": "revPBE", "starting_structure": "a measured one from the Crystallography Open Database"}, "values": {"bulk_modulus_in_GPa": 27, "shear_modulus_in_GPa": 17, "Young's_modulus_in_GPa": 42}, "notes_on_the_results": {"notes": ["Elastic constants in GPa (atoms relaxed under strains of about 1%): C₁₁ = 41.5, C₁₂ = 20.4, C₄₄ = 23.3.", "A polycrystal, by Hill's mean: bulk modulus 27.4 GPa, shear modulus 16.9 GPa, Young's modulus 42.2 GPa, Poisson's ratio 0.24."]}, "run_times": {"this_calculation": ["Our DFT code, revPBE relaxation in a fixed cell for the elastic constants, 2 runs (2 atoms, 8×8×8 k-mesh, 1 step): 3 s each on 4 vCPUs (Intel Xeon)."]}}